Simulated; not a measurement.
{"material": "amorphous B₆₅Al₃₅ oxide", "family": "silicate glasses and oxynitrides", "design": {"base": "B", "second": "Al", "second_percent": 35, "third": null, "third_percent": 0, "fourth": null, "fourth_percent": 0, "nitrogen": 0}, "nominal_atomic_percent": {"Al": 14.0, "B": 26.0, "O": 60.0}, "method": "One cell of this glass, which learned potentials quenched from the melt and DFT then relaxed. One cell's values scatter about the glass's. Springs kept the hot anions from pairing. So fast a quench leaves more disorder than a real glass has, and the composition may really crystallise or unmix. VASP then calculated the cells in r²SCAN+rVV10 at one k-point, without spin. A cell counts as relaxed if no force is over 0.15 eV/Å. A learned potential proposes how the ions follow a strain or a field, and directions in which it slides are pinned. That can leave one cell's modulus a fifth too high. The moduli are Voigt's averages, an upper bound. Neighbours are counted within 1.32 times the cation's usual distance to its three nearest anions, and their means are over the cations. The mean bond length averages each kind of bond's median. The formation energy is from the elements' crystals and molecules, whose runs had their own cutoff and k-meshes, with no correction. The electrons' responses are plain r²SCAN's. The spectrum is of independent electrons on a finer mesh, with the empty bands raised by HSE06's shift. Tauc's line is fitted where α is 30,000 to 200,000 per cm, and no gap is given where it ends well below the cells' lowest transitions. The index is at 633 nm, from ε∞ in a finite field, with that spectrum's dispersion.", "check_against_measurements": {"summary": "Against measurements on dense films and bulk glasses of oxides and oxynitrides, this method's mean error, and its root-mean-square error in a change, were: density 1% low and 5% (45 cases); Young's modulus 18% low and 21% (29 cases); index 1% high and 3% (34 cases); dielectric constant κ 3% low and 37% (76 cases); Tauc gap 13% low and 23% (31 cases, and 1 with no value). Over amorphous materials of all sorts, they were 1% high and 2% for 50 bond lengths, and 1% high and 13% for 53 coordination numbers. No formation energy or thermal conductivity was compared.", "properties": {"density": {"bar": "met", "least_change_taken_as_resolved": "12%"}, "Young's modulus": {"bar": "missed, with an error in a change of 21% (23% among films), against a bar of 11% and 64% for predicting no change", "least_change_taken_as_resolved": "26%"}, "refractive index": {"bar": "missed, with an error in a change of 4.1% among films, against a bar of 3.5% and 19% for predicting no change", "least_change_taken_as_resolved": "7%"}, "dielectric constant κ": {"bar": "missed, with an error in a change of 37% (45% among films), against a bar of 15% and 90% for predicting no change", "least_change_taken_as_resolved": "57%"}, "Tauc gap": {"bar": "missed, with an error in a change of 23%, against a bar of 9% and 39% for predicting no change", "least_change_taken_as_resolved": "26%"}, "mean bond length": {"bar": "missed, with an error in a change of 2.7% among films, against a bar of 2% and 22% for predicting no change", "least_change_taken_as_resolved": "4%"}, "mean coordination number": {"bar": "missed, with an error in a change of 13% (15% among films), against a bar of 10% and 69% for predicting no change", "least_change_taken_as_resolved": "17%"}}}, "atoms_in_the_cell": {"Al": 14, "B": 26, "O": 60}, "density_g_per_cm3": 2.212, "youngs_modulus_gpa": 66.227, "mean_coordination": 3.525, "mean_bond_length_angstrom": 1.563, "formation_energy_ev_per_atom": -2.731, "bulk_modulus_gpa": 48.741, "shear_modulus_gpa": 26.001, "failures": [], "structure_from_the_learned_potential": {"cubic_cell_side_angstrom": 10.646, "positions_angstrom": {"Al": [[8.187, 7.697, 10.573], [6.759, 8.368, 8.203], [0.504, 4.087, 1.643], [2.791, 2.265, 0.406], [8.664, 5.629, 2.828], [4.217, 9.286, 7.751], [10.61, 1.255, 5.378], [4.468, 7.72, 10.484], [1.313, 1.532, 8.121], [8.924, 1.59, 7.366], [10.112, 7.19, 4.646], [2.575, 8.533, 2.252], [7.348, 5.458, 5.354], [4.785, 3.725, 4.508]], "B": [[9.055, 9.484, 6.181], [6.242, 10.106, 1.425], [2.46, 0.257, 5.863], [2.747, 3.709, 8.537], [8.347, 10.494, 9.662], [10.266, 8.12, 1.92], [2.427, 6.004, 9.422], [9.656, 5.253, 9.984], [1.639, 6.316, 3.389], [6.617, 3.04, 6.564], [5.495, 7.766, 5.469], [5.591, 0.987, 7.225], [0.323, 7.165, 9.303], [3.7, 9.292, 4.578], [3.135, 2.567, 6.37], [7.96, 5.733, 8.34], [1.367, 9.385, 8.664], [9.265, 2.916, 3.378], [8.557, 9.821, 1.276], [6.557, 5.853, 0.87], [6.918, 3.399, 3.27], [3.749, 5.663, 2.83], [3.981, 10.338, 0.626], [7.516, 10.274, 3.302], [7.006, 10.08, 5.798], [4.82, 4.179, 0.991]], "O": [[0.899, 8.442, 1.907], [9.343, 0.209, 6.133], [6.157, 4.559, 0.819], [6.125, 4.045, 5.731], [2.984, 6.927, 10.185], [9.58, 4.025, 2.577], [4.869, 0.24, 8.032], [1.337, 0.244, 5.195], [0.422, 8.476, 9.11], [7.763, 5.595, 7.057], [3.483, 9.984, 5.812], [7.485, 9.789, 4.577], [2.922, 3.642, 7.181], [7.187, 9.152, 1.089], [7.961, 2.505, 3.381], [8.698, 10.21, 2.64], [8.312, 0.793, 8.707], [10.422, 4.539, 0.119], [4.023, 5.196, 4.045], [5.656, 2.967, 3.229], [3.702, 8.962, 0.934], [2.908, 6.847, 2.828], [4.012, 5.112, 1.64], [3.088, 4.826, 9.184], [7.725, 9.294, 6.772], [9.819, 6.719, 9.967], [5.178, 8.525, 9.112], [8.708, 4.836, 9.103], [8.7, 0.174, 0.286], [2.569, 9.021, 8.182], [8.966, 5.868, 4.66], [2.989, 9.619, 3.514], [1.17, 6.919, 4.489], [7.973, 9.163, 9.362], [1.17, 6.176, 8.879], [1.127, 5.345, 2.659], [10.639, 2.073, 7.065], [10.207, 2.286, 4.095], [9.673, 7.273, 2.849], [7.428, 6.868, 8.997], [7.912, 6.196, 1.157], [4.323, 3.074, 0.456], [6.201, 0.449, 6.074], [5.792, 6.918, 0.581], [7.926, 2.752, 6.577], [9.811, 8.503, 5.748], [2.211, 2.611, 9.214], [3.672, 2.575, 5.18], [6.333, 10.6, 2.693], [9.409, 8.636, 0.946], [5.689, 2.349, 7.324], [5.316, 10.605, 0.571], [2.615, 1.32, 6.847], [0.915, 0.015, 8.716], [5.441, 8.278, 6.786], [6.359, 6.857, 5.092], [1.529, 2.781, 1.396], [4.644, 8.325, 4.548], [2.998, 0.53, 0.389], [7.183, 4.776, 3.456]]}}, "structure_relaxed_by_dft": {"cubic_cell_side_angstrom": 10.672, "positions_angstrom": {"Al": [[8.177, 7.737, 10.617], [6.77, 8.398, 8.234], [0.516, 4.099, 1.667], [2.785, 2.275, 0.365], [8.678, 5.64, 2.837], [4.22, 9.311, 7.774], [10.635, 1.248, 5.375], [4.472, 7.753, 10.508], [1.326, 1.546, 8.116], [8.958, 1.583, 7.373], [10.132, 7.185, 4.662], [2.585, 8.546, 2.25], [7.362, 5.466, 5.384], [4.803, 3.738, 4.503]], "B": [[9.076, 9.496, 6.197], [6.258, 10.106, 1.414], [2.473, 0.265, 5.866], [2.769, 3.737, 8.533], [8.389, 10.52, 9.689], [10.303, 8.119, 1.928], [2.421, 6.041, 9.448], [9.665, 5.311, 10.046], [1.657, 6.303, 3.429], [6.63, 3.042, 6.582], [5.509, 7.781, 5.498], [5.592, 1.001, 7.264], [0.312, 7.215, 9.348], [3.716, 9.312, 4.587], [3.181, 2.575, 6.373], [7.967, 5.738, 8.376], [1.383, 9.415, 8.681], [9.279, 2.91, 3.363], [8.595, 9.839, 1.291], [6.558, 5.879, 0.879], [6.927, 3.409, 3.243], [3.755, 5.678, 2.832], [3.992, 10.37, 0.612], [7.522, 10.285, 3.318], [7.021, 10.112, 5.834], [4.819, 4.192, 0.982]], "O": [[0.908, 8.455, 1.928], [9.374, 0.197, 6.144], [6.16, 4.58, 0.819], [6.15, 4.039, 5.724], [2.99, 6.951, 10.224], [9.612, 4.043, 2.595], [4.86, 0.243, 8.056], [1.346, 0.251, 5.2], [0.428, 8.528, 9.168], [7.774, 5.552, 7.095], [3.494, 10.008, 5.823], [7.482, 9.828, 4.605], [2.992, 3.657, 7.184], [7.217, 9.158, 1.081], [7.971, 2.504, 3.323], [8.712, 10.223, 2.664], [8.38, 0.794, 8.732], [10.443, 4.642, 0.185], [4.035, 5.21, 4.048], [5.66, 2.986, 3.206], [3.701, 8.991, 0.931], [2.909, 6.865, 2.834], [4.018, 5.125, 1.641], [3.068, 4.865, 9.18], [7.747, 9.315, 6.798], [9.816, 6.773, 9.988], [5.188, 8.556, 9.138], [8.719, 4.863, 9.171], [8.742, 0.163, 0.296], [2.578, 9.023, 8.195], [8.968, 5.885, 4.68], [3.01, 9.631, 3.514], [1.167, 6.908, 4.521], [7.989, 9.192, 9.385], [1.154, 6.22, 8.925], [1.201, 5.28, 2.731], [10.67, 2.072, 7.058], [10.203, 2.27, 4.097], [9.723, 7.244, 2.849], [7.436, 6.891, 9.012], [7.912, 6.228, 1.173], [4.31, 3.097, 0.433], [6.228, 0.457, 6.129], [5.791, 6.941, 0.575], [7.937, 2.731, 6.602], [9.816, 8.508, 5.75], [2.219, 2.634, 9.206], [3.709, 2.574, 5.177], [6.342, 10.589, 2.691], [9.436, 8.645, 0.966], [5.69, 2.366, 7.351], [5.335, 10.607, 0.562], [2.629, 1.337, 6.844], [0.946, 0.025, 8.699], [5.456, 8.313, 6.811], [6.369, 6.861, 5.134], [1.514, 2.782, 1.351], [4.663, 8.342, 4.57], [3.018, 0.544, 0.353], [7.206, 4.779, 3.454]]}}, "run_times": ["melt and quench on the learned potential PET-MAD-S 1.6 (with VASP's single points, to correct its pressure), 6 runs (100 atoms): 6,626 to 6,949 s each on 4 vCPUs (AMD EPYC).", "r²SCAN+rVV10 relaxation in VASP, 6 runs (100 atoms): 188 to 558 s each on 16 vCPUs (AMD EPYC, Intel Xeon).", "r²SCAN response to a field in VASP, 4 runs (100 atoms): 695 to 1,172 s each on 16 vCPUs (AMD EPYC, Intel Xeon).", "r²SCAN response to a field in VASP (again, by damped steps, as the Born charges had missed their sum rule) (100 atoms): 1,668 s on 16 vCPUs (AMD EPYC).", "r²SCAN+rVV10 force constants in VASP, 4 runs (100 atoms): 382 to 650 s each on 16 vCPUs (AMD EPYC, Intel Xeon).", "r²SCAN+rVV10 elastic constants in VASP, 6 runs (100 atoms): 567 to 838 s each on 16 vCPUs (AMD EPYC, Intel Xeon).", "HSE06 levels in VASP, 4 runs (100 atoms): 76 to 130 s each on 16 vCPUs (AMD EPYC, Intel Xeon).", "r²SCAN optical spectrum in VASP, 4 runs (100 atoms): 345 to 564 s each on 16 vCPUs (AMD EPYC, Intel Xeon)."]}